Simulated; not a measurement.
{"fragment": "F", "formula": "F", "face": "tetragonal MoSi₂(110)", "about": "Part of a network of reactions for the thermal atomic layer deposition of MoSi2 on itself. The slab was cut from the crystal at rev-vdW-DF2's lattice (a = 3.215, c = 7.867 Å), and is 6.8 Å thick, with its lowest 50% of atoms held and Mo and Si outermost. In rev-vdW-DF2 its surface energy is 8% above that of the lowest face that was tried, (112), at chemical potentials midway between those of the film's equilibria with its two neighbouring solids. In rev-vdW-DF2's tests of this slab with Cl, CO and an adatom, a finer k-mesh than the energies' moved an energy of adsorption by up to 0.005 eV (0.2%), a wider cell (where the site was the same) by 0.007 eV (0.3%), and more held layers by 0.04 eV (2.1%), where the percentages are of those energies' mean size. The film is taken to be this form of the crystal, though it may grow in another, or be amorphous.", "method": "Plane-wave PAW DFT. rev-vdW-DF2 made the structures and vibrations, from starts that learned potentials proposed, and r²SCAN+rVV10, optB88-vdW and RPBE are single points on those structures. optB88-vdW is close kin to rev-vdW-DF2, so their agreement shows little, and RPBE has no dispersion, so it binds large fragments too weakly. A star marks what is adsorbed. Each fragment is alone in its cell on a clean face, where a film that grows is crowded and rough. Energies are electronic, with no zero-point energy unless they say so. The slab is Mo28Si56, with its lowest 42 atoms held, in a cell of 1.25 nm² by 22.5 Å, with a dipole correction. Its k-mesh is 2×2 shifted for structures and 3×3 for energies, which are extrapolated from a Gaussian smearing of 0.2 eV. Each energy had a search for lower electronic states. rev-vdW-DF2's also tested for a magnet, and the other methods have spin only where it found one. Free molecules and solids were relaxed in rev-vdW-DF2 too, in cells and meshes of their own, and each method has one cutoff for them and the slab. Atoms count as bonded within 1.22 times the sum of their covalent radii plus 0.1 Å, and hollows of different stacking aren't told apart. Wavenumbers are with the slab held still, so by the reduced mass the stretch of a bond to one of its atoms is too low, by up to about half where that atom is much the lighter.", "search": "The learned potential PET-MAD relaxed 32 starts, which were made by docking it at random sites. Another learned potential relaxed 48 more starts. DFT relaxed 4 of the proposed structures.", "known_errors": ["Against 9 binding energies of H, O and small molecules on Ru, Rh and Ir, derived from measurements, the mean absolute error was 0.33 eV (29% of the mean size) in rev-vdW-DF2, 0.49 (43%) in r²SCAN+rVV10, 0.33 (29%) in optB88-vdW and 0.29 (25%) in RPBE. In rev-vdW-DF2, all of them were too strong. RPBE's error is mostly that of NH₃ and two alkanes, which it binds too weakly or not at all. In rev-vdW-DF2, 7 differences between them of over 0.2 eV (0.61 on average) were 25% off, and 100% had the right sign. So rev-vdW-DF2 missed our pass mark (0.2 eV and 25%, with differences under 50% off and 85% right in sign). Trends between faces are barely tested. No measured case had a halogen, a precursor or a large ligand, or was on Mo or a compound.", "A random 75 early fragments were searched again, about three times as hard and from another seed. In rev-vdW-DF2 that found a state over 0.1 eV lower (3% of a mean formation energy) in 6 of them, by at most 0.8 eV. The larger ones among them had had about 50 to 65 starts on PET-MAD, where later ones have 112."], "adsorption_energy_eV": {"reaction": "F(g) → F*", "unpaired_electrons_in_the_gas": 1, "rev-vdW-DF2": -4.95, "r²SCAN+rVV10": -4.77, "optB88-vdW": -4.95, "RPBE": -4.48, "range": "0.47 eV, 10% of their mean size (0.18 eV without RPBE)", "signs": "agree"}, "formation_energy_eV": {"reaction": "HF(g) → F* + 0.5 H2(g)", "rev-vdW-DF2": -1.06, "r²SCAN+rVV10": -1.1, "optB88-vdW": -1.15, "RPBE": -0.8, "range": "0.35 eV, 34% of their mean size (0.09 eV without RPBE)", "signs": "agree"}, "desorption": {"about": "Whole, by detailed balance with an ideal gas, assuming that every collision sticks with no barrier, on 15 sites a nm². It may react sooner. The adsorbate's atoms vibrate harmonically on a rigid slab, with imaginary modes and those under 50 cm⁻¹ raised to that, which understates the entropy of what is loosely bound.", "°C": [200, 300, 400], "rev-vdW-DF2_zero_point_change_on_adsorbing_eV": 0.05, "free_energy_of_adsorption_at_10_Pa_eV": {"rev-vdW-DF2": [-3.95, -3.74, -3.54], "r²SCAN+rVV10": [-3.77, -3.57, -3.36], "optB88-vdW": [-3.94, -3.74, -3.53], "RPBE": [-3.48, -3.28, -3.07]}, "log10_rate_constant_per_s": {"rev-vdW-DF2": [-37.8, -28.7, -22.3], "r²SCAN+rVV10": [-35.9, -27.1, -21.0], "optB88-vdW": [-37.7, -28.6, -22.3], "RPBE": [-32.8, -24.6, -18.8], "range": [5.0, 4.1, 3.5], "range_without_RPBE": [1.9, 1.6, 1.3]}}, "in_rev-vdW-DF2": {"bonded": "F to 1 Mo", "bonds_to_the_slab_Å": {"F1–Mo(s)": [1.93]}, "bader_charge_e": -0.65, "work_function_eV": {"clean": 4.45, "with_it": 4.78}, "d_band_centre_of_the_bonded_atoms_when_clean_eV": -0.11, "largest_move_of_a_slab_atom_Å": 0.2, "wavenumbers_cm-1": "116 123 504", "poses_and_their_eV_above_it_on_the_structures_mesh": [["F to 1 Si", 0.0], ["F to 1 Mo", 0.0]], "structure_Å": "F1 0.00 0.00 2.02; Mo(s) 0.00 0.00 0.09"}, "run_times": ["a search for a fragment's poses with the learned potential PET-MAD (85 atoms): 97 s on 16 vCPUs (Intel Xeon).", "relaxations with a learned potential, and not DFT (85 atoms): 5 s on one shared H100.", "rev-vdW-DF2 relaxation of a slab, 5 runs (84 to 85 atoms): 23 to 210 s each on 16 vCPUs (AMD EPYC, Intel Xeon).", "rev-vdW-DF2 single point on a slab, with a search for lower electronic states, 4 runs (84 to 85 atoms): 35 to 324 s each on 16 vCPUs (AMD EPYC, Intel Xeon).", "r²SCAN+rVV10 single point on a slab, with a search for lower electronic states, 2 runs (84 to 85 atoms): 139 to 251 s each on 16 vCPUs (AMD EPYC, Intel Xeon).", "optB88-vdW single point on a slab, with a search for lower electronic states, 2 runs (84 to 85 atoms): 50 to 63 s each on 16 vCPUs (AMD EPYC, Intel Xeon).", "RPBE single point on a slab, with a search for lower electronic states, 2 runs (84 to 85 atoms): 24 to 101 s each on 16 vCPUs (AMD EPYC, Intel Xeon).", "rev-vdW-DF2 force constants of an adsorbate by finite differences in the DFT code (85 atoms): 148 s on 16 vCPUs (Intel Xeon)."]}